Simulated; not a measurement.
{"formula": "BaFeF4", "space_group": "Cmc2_1", "property": "surface energy and band edges", "of": {"face": "(1 1 0)", "termination": "F, with Ba at 0.28 Å beneath it as cut"}, "method": {"name": "r²SCAN+U (U = 2.5 eV on Fe) on a slab, with HSE06 for the band edges that are marked so", "program": "dft", "known_error": "Magnets with a gap are untested, and on ten faces of other crystals ionisation energies were on average 0.8 eV too low in r²SCAN and 0.4 eV off in HSE06, and up to 1.7 and 1.1 too low. No slab in those tests had a U."}, "notes": ["The slab was started in the crystal's magnetic order, and no other was tried at the face.", "The band edges are the crystal's own, and leave out the face's states in the gap.", "The moments are sizes, for each element's outermost atoms, however deep those lie. Each is within a sphere whose radius is about 0.4 of its atom's shortest bond, so a change in that bond at the face changes the value by that alone.", "The cut breaks 13.5 Ba–F (2.64 to 2.86 Å) and 4.5 Fe–F (2.15 Å) bonds per nm², besides 4.5 Ba–F (3.50 Å) contacts, for the two new faces together.", "The slab is bare and stoichiometric. A learned potential (PET-OMat) chose its cut and starting positions, from which r²SCAN+U relaxed it, with its middle held. A reconstruction may have been missed.", "The remaining notes are on the crystal's structure and ground state.", "In our tests on five chlorides and bromides, the gap in r²SCAN with a U was up to 1.5 eV too narrow. We have tested no fluoride, whose gap may be several eV too narrow.", "r²SCAN+U can choose the wrong magnetic order, or give one to a crystal that really has none."], "caution": "Some of these results are doubtful; see the notes after them.", "values": {"surface_energy_J_per_m2": 0.61, "ionisation_energy_eV": 3.73, "electron_affinity_eV": 0.38, "ionisation_energy_hse06_eV": 3.96, "electron_affinity_hse06_eV": -0.04, "gap_at_face_eV": 2.99, "empty_surface_states_below_conduction_bottom_eV": 0.37, "tensile_surface_stress_averaged_over_directions_N_per_m": 0.1, "outer_atoms_move_out_from_slab_middle_A": {"F": -0.2}, "moment_within_spheres_of_topmost_atoms_μB": {"Fe": 3.37}, "their_moment_within_spheres_in_the_crystal_μB": {"Fe": 3.42}}, "structure": {"cell": {"a": 4.292, "b": 14.912, "c": 5.719}, "sites": [["Ba", "4a", 0, 0.151, 0], ["Fe", "4a", 0, 0.4124, 0.0349], ["F", "4a", 0, 0.0829, 0.5388], ["F", "4a", 0, 0.3021, 0.2385], ["F", "4a", 0, 0.3248, 0.7626], ["F", "4a", 0, 0.4677, 0.3866]], "relaxed_in": "r²SCAN+U (U = 2.5 eV on Fe)", "starting_structure": "a measured one from the Crystallography Open Database", "slab": {"atoms": 72, "thickness_A": 24.7, "surface_cell": {"a": 5.72, "b": 7.76, "gamma": 90.0}}}, "ground_state": {"method": "r²SCAN+U", "program": "dft", "energy_above_hull_meV_per_atom": 0, "magnetic_order": "antiferromagnetic"}, "notes_on_the_results": {"notes": ["The lowest of the face's empty states lies only 0.74 eV under the vacuum level, and so may reach well outside the face.", "In HSE06 the crystal and the slab may have their open shells in different states, so its band edges are less sure.", "In the slab's middle, the orbitals that have a U started from the crystal's own filling. Near its faces they went on from a thinner slab's, which had started from that too. The free atoms were slightly shaken. Some or all of the outer Fe ions ended in another filling than the crystal's. The outer ions' other fillings weren't searched, and one may lie lower."]}, "run_times": {"this_property": ["The learned potential PET-OMat, first guess at the structure, which DFT may not use (24 atoms): 10 s on 4 vCPUs (AMD EPYC).", "The learned potential PET-OMat, screening and relaxations of candidate slabs, 6 runs: from 10 s (at most 96 atoms) to 5.4 min (at most 96 atoms, 11 faces) on 16 vCPUs, summing to 13 min.", "r²SCAN+U relaxation in a fixed cell, 9 runs (spin-polarised): from 42 s (24 atoms, 36 k-points, 5 steps) to 10 min (120 atoms, 3 k-points, cell with vacuum, 9 steps) on 16 vCPUs (AMD EPYC), summing to 35 min.", "r²SCAN+U relaxation in a fixed cell (192 atoms, 3 k-points, spin-polarised, cell with vacuum, 6 steps): 7.4 min on 32 vCPUs (AMD EPYC).", "r²SCAN+U single point, 16 runs (spin-polarised): from 19 s (24 atoms, 36 k-points) to 11 min (120 atoms, 9 k-points, cell with vacuum) on 16 vCPUs (AMD EPYC), summing to 38 min.", "r²SCAN+U single point (120 atoms, 42 k-points, spin-polarised, cell with vacuum): 30 min on 32 vCPUs (Intel Xeon).", "r²SCAN+U single point with band energies, 3 runs (spin-polarised, cell with vacuum): from 4.5 min (72 atoms, 12 k-points, bands at 29 k-points) to 21 min (192 atoms, 4 k-points, bands at 14 k-points) on 16 vCPUs (AMD EPYC), summing to 31 min.", "r²SCAN+U single point with band energies, 2 runs (24 atoms, bands at 1 k-point, spin-polarised): 36 s (18 k-points) and 49 s (24 k-points) on 4 vCPUs (AMD EPYC).", "HSE06 single point with band energies (24 atoms, 18 k-points, bands at 1 k-point, spin-polarised): 2.8 min on 16 vCPUs (AMD EPYC).", "HSE06 single point, 2 runs (48 atoms, 6 k-points, spin-polarised, cell with vacuum): 68 to 93 min each on 16 vCPUs (AMD EPYC).", "r²SCAN+U relaxation in a fixed cell, with its SCF unconverged, 2 runs (192 atoms, 3 k-points, spin-polarised, cell with vacuum): 98 min to 2.1 h each on 32 vCPUs (AMD EPYC).", "r²SCAN+U relaxation in a fixed cell, out of memory (192 atoms, 3 k-points, spin-polarised, cell with vacuum): 25 s on 32 vCPUs (AMD EPYC).", "HSE06 single point, with its SCF unconverged, 2 runs (120 atoms, 3 k-points, spin-polarised, cell with vacuum): 62 min to 2.4 h each on 32 vCPUs (Intel Xeon).", "Together these used 323 vCPU-hours.", "These runs were for 5 cuts of its faces together."]}}